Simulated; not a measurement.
{"formula": "Ta4VFe3", "space_group": "Pmmm", "property": "electric field gradients and quadrupole couplings", "method": {"name": "r²SCAN", "program": "dft", "known_error": "In our tests on 74 crystals, none a known magnet or with a U, 83 quadrupole couplings lay typically 10% from the measured ones, but small ones can be far off, and in four salts with nearly degenerate d orbitals Fe's Mössbauer splittings were mostly 1.6 to 3 times too large."}, "notes": ["The gradients are for atoms at rest. Vzz is the tensor's principal value of largest size. A coupling is the size of eQVzz/h, for the isotope's tabulated quadrupole moment Q (Stone, IAEA, INDC(NDS)-0833, 2021). A site's number counts its element's sites in the structure's order.", "Spin–orbit coupling is left out, which can move the gradients at and beside Ta. In our tests it moved some heavy elements' by next to nothing, and Bi's in Bi₂Se₃ by over half.", "The gradients are those of the magnetic state, whose order, uneven filling of the orbitals or slight distortion can give a site a gradient or an asymmetry that the structure's symmetry forbids. Where it makes a site's atoms differ, the largest is given. An NQR line leaves out the hyperfine field of that order, which would split it.", "The remaining notes are on the crystal's structure and ground state.", "r²SCAN puts the magnetic metals Cr, Fe and Co too low in energy beside many of their compounds, so one that has been made can seem unstable, most of all where that element is among its competing phases.", "r²SCAN can give a metal moments that are too large, or that the real one lacks, and can choose the wrong order."], "caution": "Some of these results are doubtful; see the notes after them.", "structure": {"cell": {"a": 3.07, "b": 4.338, "c": 8.766}, "sites": [["Ta", "1a", 0, 0, 0], ["Ta", "1c", 0, 0, 0.5], ["Ta", "2r", 0, 0.5, 0.254], ["V", "1f", 0.5, 0.5, 0], ["Fe", "1h", 0.5, 0.5, 0.5], ["Fe", "2s", 0.5, 0, 0.2545]], "relaxed_in": "r²SCAN", "starting_structure": "a calculated one from the Alexandria database"}, "values": {"sites": {"Ta1": {"Vzz_1e21_V_per_m2": 1.85, "asymmetry": 0.62, "isotope": "181Ta", "quadrupole_coupling_size_MHz": 141, "highest_NQR_line_MHz": 29.1}, "Ta2": {"Vzz_1e21_V_per_m2": 6.15, "asymmetry": 0.21, "isotope": "181Ta", "quadrupole_coupling_size_MHz": 471, "highest_NQR_line_MHz": 101}, "Ta3": {"Vzz_1e21_V_per_m2": 3.13, "asymmetry": 0.28, "isotope": "181Ta", "quadrupole_coupling_size_MHz": 240, "highest_NQR_line_MHz": 51.1}, "V": {"Vzz_1e21_V_per_m2": -2.52, "asymmetry": 0.21, "Vzz_axis": "along a", "isotope": "51V", "quadrupole_coupling_size_MHz": 3.17, "highest_NQR_line_MHz": 0.677}, "Fe1": {"Vzz_1e21_V_per_m2": -0.86, "asymmetry": 0.83}, "Fe2": {"Vzz_1e21_V_per_m2": 1.53, "asymmetry": 0.17}}}, "ground_state": {"method": "r²SCAN", "program": "dft", "energy_above_hull_meV_per_atom": 79, "magnetic_order": "antiferromagnetic", "kind_of_order_is_decided_in_this_method": false}, "notes_on_the_results": {"notes": ["By Löwdin's projections, V's d orbitals hold 4.07 electrons, and dxy + dx²−y² − (dxz + dyz)/2 − dz² is +0.05, with z along the axis of Vzz. These counts move charge from anions to cations, so they compare only between sites with like neighbours, and to about 0.03 electron. A positive imbalance makes Vzz more positive, but uneven p orbitals, which aren't counted, often outweigh it.", "At Ta1, Ta2, Ta3, Fe1 and Fe2, a coarser mesh of k-points may change the gradient by up to a quarter, or by 0.04 × 10²¹ V/m² where it is small.", "Where the asymmetry is near 1, Vzz's sign and axis say little.", "The remaining notes are on the crystal's structure and ground state.", "The magnetic order is undecided, since the lowest states are too close to rank with confidence.", "In its magnetic order, a distortion strains the crystal by up to 0.8% and shifts atoms by up to 0.04 Å, which is averaged out in the structure that is given."]}, "run_times": {"this_property": ["r²SCAN single point with electric field gradients, 2 runs (16 atoms, spin-polarised): 60 s (352 k-points) and 1.9 min (792 k-points) on 16 vCPUs (AMD EPYC).", "r²SCAN single point (16 atoms, 352 k-points, spin-polarised): 62 s on 16 vCPUs (AMD EPYC).", "Together these used 62 vCPU-minutes."]}}